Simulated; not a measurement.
{"formula": "TlSrCdBr5", "space_group": "C2/c", "property": "Bader charges", "method": {"name": "r²SCAN+rVV10, with Bader's analysis of the density", "program": "our DFT code", "known_error": "In our tests on over 100 crystals, our DFT code's and VASP's mean charges of an element differed by 0.01 e in the median, and by about 0.3 e at most, in perchlorates, where our DFT code's match a calculation with all the electrons."}, "notes": ["Sites are numbered by element in the order of the structure's list, and are given only where an element's atoms differ by 0.05 e or more.", "A Bader charge is not an oxidation state: in a salt it's usually smaller, and in an alloy it also counts how the atoms share the space.", "Our own script averages the atoms' charges, and gives any maximum of the density on a bond between two like atoms of a non-metal or metalloid to those atoms.", "The values leave out spin–orbit coupling.", "The remaining notes are on the crystal's structure and ground state.", "Without spin–orbit coupling, the gap in r²SCAN+rVV10 of a halide of Tl or Pb is typically about 10% too narrow.", "With spin–orbit coupling a gap in r²SCAN+rVV10 is usually too narrow, so it needn't be nearer the real one than the gap without."], "structure": {"cell": {"a": 9.492, "b": 12.829, "c": 10.351, "beta": 112.06}, "sites": [["Tl", "4e", 0, 0.3539, 0.25], ["Sr", "4a", 0, 0, 0], ["Cd", "4e", 0, 0.6773, 0.25], ["Br", "4e", 0, 0.1071, 0.25], ["Br", "8f", 0.1389, 0.2093, 0.626], ["Br", "8f", 0.1741, 0.4352, 0.9607]], "relaxed_in": "r²SCAN+rVV10", "starting_structure": "a calculated one from the Alexandria database"}, "values": {"mean_charges_e": {"Tl": 0.74, "Sr": 1.59, "Cd": 1.04, "Br": -0.67}, "charges_of_unlike_sites_e": {"Br1": -0.76, "Br2": -0.65, "Br3": -0.65}, "mean_basin_volumes_Å3": {"Tl": 34.7, "Sr": 19.6, "Cd": 21.3, "Br": 42.6}}, "ground_state": {"method": "r²SCAN+rVV10", "program": "our DFT code", "energy_above_hull_meV_per_atom": 91, "magnetic_order": "none"}, "run_times": {"this_property": ["Our DFT code, r²SCAN+rVV10 single point with Bader charges (16 atoms, 84 k-points): 18 s on 16 vCPUs (Intel Xeon)."]}}